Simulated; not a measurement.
{"formula": "Cd2SnGeP4", "space_group": "I-4", "property": "spin–orbit splittings at the band edges", "method": {"name": "r²SCAN with spin–orbit coupling", "program": "dft", "known_error": "In our tests on 11 semiconductors with no atom heavier than tellurium, r²SCAN's split-off energies were typically 5% under the measured ones (in Carrier and Wei, arXiv:cond-mat/0403409), while its gaps are usually too narrow, and its spin splittings have had only one test against measurement (Sakano et al., arXiv:1205.3005)."}, "notes": ["The bands, and so the gap, were made self-consistent with spin–orbit coupling, with no atom moved."], "values": {"r²SCAN_gap_without_the_coupling_eV": 1.01, "r²SCAN_gap_with_the_coupling_eV": 1.01, "valence_top_at": "Γ", "conduction_bottom_at": "Γ", "valence_split_off_energy_eV": 0.082, "valence_spin_splitting_meV": 0, "valence_spin_splitting_coefficient_α_eV_Å": "under 0.05", "conduction_spin_splitting_meV": 0, "conduction_spin_splitting_coefficient_α_eV_Å": "under 0.05"}, "structure": {"cell": {"a": 5.844, "c": 11.229}, "sites": [["Cd", "2a", 0, 0, 0], ["Cd", "2c", 0, 0.5, 0.25], ["Sn", "2b", 0, 0, 0.5], ["Ge", "2d", 0, 0.5, 0.75], ["P", "8g", 0.2293, 0.2649, 0.6309]], "relaxed_in": "r²SCAN", "starting_structure": "a calculated one from the Open Quantum Materials Database"}, "ground_state": {"method": "r²SCAN", "program": "dft", "energy_above_hull_meV_per_atom": 4, "magnetic_order": "none"}, "notes_on_the_results": {"notes": ["Without the coupling, the valence edge at Γ has three levels within 139 meV. With it, the second pair of levels there lies 118 meV lower than the first, and the third 182 meV lower. That fits one threefold level which the crystal field has split, with a split-off energy of 82 meV, though the levels' orbitals weren't examined.", "Without the coupling, the conduction edge isn't a threefold level that lies clear of the other bands, so it gets no split-off energy.", "Spins at the valence edge: the band's two branches lie within 1 meV of each other. Near Γ they have no splitting that is linear in k, or one with a coefficient under 0.05 eV Å.", "Spins at the conduction edge: the band's two branches lie within 1 meV of each other. Near Γ they have no splitting that is linear in k, or one with a coefficient under 0.05 eV Å.", "The remaining notes are on the crystal's structure and ground state.", "At its size, the gap in r²SCAN is typically 20 to 40% too narrow, by our tests, and can be under half the real one."]}, "run_times": {"this_property": ["r²SCAN+SOC single point with band energies (8 atoms, 4×4×4 k-mesh, with a search for the band edges): 64 s on 16 vCPUs (AMD EPYC)."]}}